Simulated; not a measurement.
{"material": "amorphous SiO₂/largely crystalline HfO₂ with an oxide layer of 75% Al and 25% Gd", "family": "dipole layers between amorphous silica and largely crystalline hafnia", "design": {"dopant": "Al", "codopant": "Gd", "share": 25}, "added_cations_1e14_per_cm2": {"Al": 5.44, "Gd": 1.81}, "method": "Learned potentials made this structure. NEP89 quenched the two films, and PET-MAD relaxed them, and then, with every mass set to 25 u, melted the middle of the stack at 5000 K, held it at 3200 K for 4.5 ps, cooled it to 1400 K in 9 ps and then to 100 K, and relaxed it. r²SCAN in VASP at 420 eV (PAW, Γ point, dipole correction) then relaxed it for up to 12 steps, towards 0.12 eV/Å. Atoms tagged 0 stayed where the potentials put them, and those tagged 2 moved as one body. A threshold shift is the vacuum step of a blank, which is the same stack with a layer of HfO₂, less this stack's. The learned potential is poor for open 4f shells, so it melted Y in place of Gd, and only the DFT relaxation tells the two apart. There Gd is trivalent, with its 4f electrons held in the core, so their levels are left out of the gap. Our DFT code has no PAW file of Eu, Gd or Yb with 4f in the core, so VASP calculated these cells. The undoped ones are our DFT code's.", "check_against_measurements": "This method missed its check: for six elements, differences between mean shifts were 0.32 V off, where 0.25 was allowed and predicting no change gives 0.44. That supports a large change's direction, and not its size. The other quantities are unchecked. Measured with Al alone, in other stacks: +40 mV for each 10¹⁴/cm² (Suarez-Segovia et al., IEEE Electron Device Letters), and +0.12 V for 0.56 nm of its oxide (Zheng et al., IEEE Transactions on Electron Devices, 2022). Measured with Gd alone, in other stacks: about −0.35 V from a cap of unknown dose, though +0.11 V without the gate's silicon overlayer (Caraveo-Frescas et al., Applied Physics Letters, 2012).", "limits": "There is no silicon channel, gate metal or fixed charge, and the layer was put at the interface by hand. The potentials have no explicit long-range electrostatics. PET-MAD's energies favour large dipoles more than r²SCAN's do, so it probably exaggerates differences between layers. The slab's free faces can set its gap. The melt's height is fixed by an assumed volume for each oxide, which the added thickness mostly repeats.", "note": "This is one small glass. Its step scatters from glass to glass by 0.6 to 1.2 V, depending on the layer, so only the mean of many is a prediction. A state's shares are of its weight inside VASP's PAW spheres, and another division would give other shares.", "zero_of_the_shifts": "The blank only adds HfO₂ to HfO₂, which should shift nothing, yet its vacuum step lies 0.26 ± 0.05 V from that of the stack with no layer, for an unknown cause. So the zero of these shifts is unsure by about that much, and those from the blank were mostly more negative than the measured ones. This layer's mean shift is negative from the blank and positive from the stack with no layer, so the calculation doesn't show which way it moves a threshold.", "threshold_shift_of_all_cells_V": {"mean": -0.094, "standard_error": 0.076, "cells": 127, "mean_from_the_stack_with_no_layer": 0.171}, "r2SCAN": {"vacuum_step_hafnia_less_silica_eV": -1.726, "slab_gap_eV": 3.615, "highest_filled_state_shares": {"O": 0.97, "Si": 0.0, "Hf": 0.02, "Al": 0.0, "Gd": 0.0}, "lowest_empty_state_shares": {"O": 0.17, "Si": 0.0, "Hf": 0.83, "Al": 0.0, "Gd": 0.0}, "threshold_shift_V": 0.037, "largest_force_left_eV_per_angstrom": 0.097, "dopants": {"Al": {"effective_coordination_number": 4.02, "oxygen_bond_angstrom": 1.769, "share_of_its_oxygens_on_Si": 0.48, "share_of_its_oxygens_on_Hf": 0.57}, "Gd": {"effective_coordination_number": 5.63, "oxygen_bond_angstrom": 2.329, "share_of_its_oxygens_on_Si": 0.82, "share_of_its_oxygens_on_Hf": 0.18}}, "Si_O_Si_bridges": 39, "oxygens_on_one_Si": 18, "O_O_bonds": 0}, "structure_from_the_learned_potentials": {"cell_angstrom": [10.5, 10.5, 29.0], "elements": "O O O O O O O O O Si O O Si Si O Si Si Si O O O O O O O Si O O O O O Si O O O O O O O O O O Si Si Si O Si O O O Si O O O Si Si O O Si Si Si O Si O Si Si O O Si O Si Si O Hf O O O O O O O Hf Hf O O O Hf Hf O Hf O O O Hf Hf O Hf O O O Hf O O O O O O Hf O O O O Hf O O Hf O Hf Hf O O O O Hf O Hf O O O O O Hf O Hf Hf O Hf Hf O Hf O Hf O O O O O O O O O O O Al O Gd O Al Al Al Al O Gd Al", "tags": "10010001001010111010110111011000110111100011001000000010111011111011000022212112122111212112221111111212121121222111112212211211122222122122212211111111111111111111", "positions_angstrom": [[3.06, 1.764, 10.567], [7.977, 2.748, 7.021], [0.426, 9.484, 7.603], [4.229, 8.926, 13.678], [2.584, 2.646, 5.894], [4.185, 0.449, 6.355], [9.515, 9.741, 5.417], [1.634, 5.744, 10.11], [2.039, 4.202, 7.92], [7.746, 1.691, 8.217], [1.414, 1.977, 12.866], [6.371, 1.012, 7.76], [2.362, 0.7, 9.578], [0.568, 9.525, 5.977], [5.054, 1.851, 12.432], [5.247, 4.822, 9.776], [1.228, 6.125, 11.678], [9.56, 9.828, 8.391], [5.336, 0.584, 10.296], [1.297, 8.131, 5.48], [8.358, 6.29, 10.245], [3.126, 9.779, 9.692], [8.597, 4.931, 5.78], [8.292, 8.493, 11.974], [7.637, 2.3, 9.684], [4.621, 1.965, 10.884], [0.085, 3.268, 6.392], [7.668, 3.299, 11.975], [5.427, 5.533, 11.171], [8.351, 9.051, 7.636], [9.152, 0.88, 8.221], [5.559, 10.349, 7.013], [8.662, 2.201, 16.737], [10.209, 6.714, 11.876], [2.138, 6.81, 7.655], [0.95, 0.642, 10.314], [9.54, 9.395, 9.938], [9.868, 2.284, 11.32], [1.223, 4.839, 12.702], [9.245, 4.48, 8.364], [2.243, 1.184, 8.046], [7.773, 6.522, 7.731], [8.612, 6.859, 11.737], [5.151, 9.355, 14.968], [9.147, 3.828, 6.855], [1.614, 5.299, 5.597], [7.71, 1.586, 17.875], [8.038, 7.598, 5.394], [1.598, 0.23, 5.644], [6.657, 4.666, 8.99], [1.607, 3.85, 6.402], [4.051, 5.562, 8.914], [10.165, 6.702, 6.76], [6.602, 9.758, 5.873], [8.298, 2.109, 11.11], [1.216, 6.734, 6.32], [10.284, 10.377, 12.372], [5.312, 3.297, 16.792], [4.742, 9.591, 9.771], [2.69, 1.112, 6.477], [7.758, 3.469, 13.582], [2.216, 7.264, 12.23], [9.112, 9.763, 11.443], [5.307, 8.701, 10.953], [0.528, 1.228, 11.775], [8.066, 5.465, 8.911], [4.93, 3.259, 10.033], [7.961, 0.503, 11.514], [8.619, 6.443, 6.358], [5.19, 9.317, 8.245], [2.451, 5.576, 8.668], [8.099, 9.102, 6.024], [5.6, 3.9, 21.789], [4.13, 7.401, 23.176], [2.834, 2.154, 23.551], [5.565, 7.275, 18.367], [5.277, 9.15, 23.602], [6.808, 5.615, 19.883], [9.957, 3.27, 18.85], [8.13, 3.902, 21.599], [7.665, 4.952, 17.46], [6.716, 5.65, 22.079], [1.466, 2.154, 22.076], [1.896, 2.132, 20.068], [9.31, 6.178, 19.085], [4.799, 5.903, 16.304], [1.467, 9.152, 22.074], [0.528, 7.281, 19.359], [0.028, 2.15, 23.603], [2.601, 0.286, 19.396], [7.602, 6.21, 12.782], [2.835, 9.155, 23.549], [2.834, 5.657, 23.55], [4.13, 0.4, 23.179], [8.435, 4.37, 19.365], [4.641, 3.625, 19.243], [2.671, 4.026, 19.392], [6.323, 4.196, 13.918], [3.473, 5.692, 18.431], [1.282, 9.249, 20.023], [5.52, 9.529, 18.254], [2.88, 7.402, 21.592], [3.55, 9.04, 18.657], [5.275, 5.65, 23.601], [8.902, 7.126, 15.673], [8.084, 5.653, 23.555], [6.336, 0.868, 17.397], [5.463, 5.17, 18.031], [0.35, 3.903, 21.79], [9.394, 8.634, 19.445], [0.351, 7.403, 21.788], [0.028, 9.152, 23.602], [9.381, 7.402, 23.182], [0.208, 1.954, 15.27], [8.514, 0.57, 18.756], [1.132, 3.524, 14.15], [4.433, 0.884, 18.887], [9.028, 5.268, 15.971], [4.129, 3.9, 23.179], [8.13, 0.402, 21.597], [5.23, 0.44, 14.701], [8.086, 2.154, 23.556], [8.132, 7.401, 21.597], [0.443, 2.542, 17.282], [1.378, 5.563, 19.997], [6.717, 2.152, 22.081], [6.604, 9.146, 19.947], [2.246, 3.1, 17.676], [0.794, 0.628, 18.31], [2.88, 0.403, 21.593], [5.602, 0.402, 21.789], [9.383, 0.401, 23.18], [0.351, 0.402, 21.785], [1.465, 5.654, 22.075], [3.386, 7.373, 17.291], [5.277, 2.151, 23.606], [6.718, 9.152, 22.079], [9.983, 10.452, 19.748], [5.604, 7.401, 21.788], [9.38, 3.902, 23.183], [8.086, 9.155, 23.554], [7.56, 7.534, 19.159], [2.877, 3.902, 21.595], [0.027, 5.652, 23.604], [0.32, 4.408, 16.129], [2.75, 6.957, 15.212], [8.927, 10.1, 15.439], [7.376, 8.677, 17.443], [4.494, 6.123, 13.575], [6.624, 8.776, 14.633], [9.025, 4.255, 14.204], [7.757, 1.972, 14.205], [4.573, 8.97, 16.407], [5.291, 2.29, 18.24], [7.071, 2.703, 18.938], [5.021, 2.532, 14.726], [1.437, 7.464, 17.7], [5.968, 5.618, 12.777], [9.046, 1.256, 15.226], [3.728, 5.467, 15.027], [8.043, 8.673, 15.767], [3.067, 3.835, 14.721], [5.961, 10.125, 12.434], [3.294, 7.463, 13.532]]}, "structure_after_r2SCAN": {"cell_angstrom": [10.5, 10.5, 29.0], "elements": "O O O O O O O O O Si O O Si Si O Si Si Si O O O O O O O Si O O O O O Si O O O O O O O O O O Si Si Si O Si O O O Si O O O Si Si O O Si Si Si O Si O Si Si O O Si O Si Si O Hf O O O O O O O Hf Hf O O O Hf Hf O Hf O O O Hf Hf O Hf O O O Hf O O O O O O Hf O O O O Hf O O Hf O Hf Hf O O O O Hf O Hf O O O O O Hf O Hf Hf O Hf Hf O Hf O Hf O O O O O O O O O O O Al O Gd O Al Al Al Al O Gd Al", "tags": "10010001001010111010110111011000110111100011001000000010111011111011000022212112122111212112221111111212121121222111112212211211122222122122212211111111111111111111", "positions_angstrom": [[3.05, 1.716, 10.569], [7.977, 2.748, 7.021], [0.426, 9.484, 7.603], [4.256, 8.74, 13.697], [2.584, 2.646, 5.894], [4.185, 0.449, 6.355], [9.515, 9.741, 5.417], [1.618, 5.694, 10.108], [2.039, 4.202, 7.92], [7.746, 1.691, 8.217], [1.407, 1.885, 12.843], [6.371, 1.012, 7.76], [2.347, 0.67, 9.564], [0.568, 9.525, 5.977], [5.044, 1.768, 12.423], [5.24, 4.783, 9.771], [1.204, 6.029, 11.684], [9.56, 9.828, 8.391], [5.318, 0.53, 10.289], [1.297, 8.131, 5.48], [8.356, 6.261, 10.258], [3.1, 9.744, 9.668], [8.597, 4.931, 5.78], [8.261, 8.426, 11.973], [7.632, 2.295, 9.684], [4.615, 1.917, 10.869], [0.085, 3.268, 6.392], [7.637, 3.193, 12.007], [5.433, 5.423, 11.202], [8.351, 9.051, 7.636], [9.152, 0.88, 8.221], [5.559, 10.349, 7.013], [8.714, 1.892, 16.708], [10.205, 6.668, 11.898], [2.138, 6.81, 7.655], [0.926, 0.599, 10.286], [9.527, 9.344, 9.924], [9.847, 2.22, 11.332], [1.167, 4.727, 12.696], [9.245, 4.48, 8.364], [2.243, 1.184, 8.046], [7.773, 6.522, 7.731], [8.605, 6.788, 11.761], [5.184, 9.149, 14.982], [9.147, 3.828, 6.855], [1.614, 5.299, 5.597], [7.77, 1.272, 17.849], [8.038, 7.598, 5.394], [1.598, 0.23, 5.644], [6.657, 4.666, 8.99], [1.607, 3.85, 6.402], [4.051, 5.562, 8.914], [10.165, 6.702, 6.76], [6.602, 9.758, 5.873], [8.279, 2.042, 11.103], [1.216, 6.734, 6.32], [10.258, 10.306, 12.357], [5.357, 3.006, 16.798], [4.712, 9.548, 9.761], [2.69, 1.112, 6.477], [7.763, 3.279, 13.617], [2.227, 7.122, 12.261], [9.087, 9.692, 11.425], [5.251, 8.633, 10.939], [0.51, 1.153, 11.755], [8.066, 5.465, 8.911], [4.922, 3.207, 10.001], [7.943, 0.431, 11.465], [8.619, 6.443, 6.358], [5.19, 9.317, 8.245], [2.451, 5.576, 8.668], [8.099, 9.102, 6.024], [5.664, 3.553, 21.743], [4.194, 7.053, 23.13], [2.899, 1.806, 23.505], [5.631, 6.968, 18.331], [5.341, 8.803, 23.556], [6.861, 5.295, 19.853], [10.002, 3.014, 18.768], [8.194, 3.554, 21.553], [7.679, 4.648, 17.432], [6.781, 5.303, 22.034], [1.53, 1.806, 22.03], [1.951, 1.797, 20.035], [9.342, 5.856, 19.005], [4.78, 5.61, 16.31], [1.531, 8.805, 22.028], [0.55, 6.941, 19.354], [0.092, 1.803, 23.557], [2.651, -0.041, 19.361], [7.61, 6.102, 12.801], [2.9, 8.808, 23.503], [2.898, 5.309, 23.504], [4.194, 0.053, 23.133], [8.463, 4.049, 19.326], [4.677, 3.302, 19.216], [2.724, 3.707, 19.359], [6.345, 4.028, 13.968], [3.532, 5.395, 18.463], [1.334, 8.917, 19.986], [5.579, 9.221, 18.247], [2.944, 7.055, 21.546], [3.613, 8.722, 18.663], [5.339, 5.302, 23.556], [8.925, 6.879, 15.696], [8.149, 5.306, 23.509], [6.394, 0.548, 17.402], [5.485, 4.852, 18.007], [0.414, 3.556, 21.744], [9.438, 8.312, 19.411], [0.415, 7.055, 21.743], [0.093, 8.805, 23.556], [9.445, 7.054, 23.136], [0.241, 1.73, 15.222], [8.594, 0.309, 18.769], [1.082, 3.398, 14.129], [4.475, 0.564, 18.864], [9.076, 5.037, 16.023], [4.193, 3.552, 23.134], [8.194, 0.055, 21.551], [5.247, 0.244, 14.726], [8.151, 1.806, 23.51], [8.196, 7.054, 21.551], [0.487, 2.24, 17.234], [1.414, 5.226, 19.969], [6.782, 1.805, 22.036], [6.661, 8.809, 19.928], [2.282, 2.796, 17.647], [0.848, 0.322, 18.275], [2.944, 0.055, 21.547], [5.666, 0.055, 21.744], [9.447, 0.053, 23.134], [0.416, 0.055, 21.74], [1.53, 5.306, 22.03], [3.439, 7.089, 17.313], [5.341, 1.804, 23.56], [6.782, 8.804, 22.033], [10.049, 10.113, 19.707], [5.668, 7.054, 21.742], [9.444, 3.554, 23.137], [8.15, 8.807, 23.508], [7.607, 7.216, 19.11], [2.942, 3.555, 21.549], [0.092, 5.305, 23.558], [0.358, 4.152, 16.119], [2.769, 6.774, 15.232], [8.973, 9.851, 15.418], [7.428, 8.406, 17.439], [4.501, 5.943, 13.588], [6.658, 8.572, 14.656], [9.044, 4.056, 14.237], [7.814, 1.751, 14.157], [4.62, 8.71, 16.417], [5.343, 1.968, 18.226], [7.127, 2.399, 18.908], [4.934, 2.352, 14.707], [1.502, 7.138, 17.737], [5.993, 5.454, 12.806], [9.093, 1.004, 15.167], [3.708, 5.277, 15.009], [8.08, 8.434, 15.76], [3.009, 3.675, 14.701], [5.957, 10.025, 12.439], [3.307, 7.296, 13.554]]}, "run_times": ["melt and quench of 2 cells with the learned potential PET-MAD, 64 runs (164 atoms): 2,095 to 5,584 s each on 4 vCPUs (AMD EPYC, Intel Xeon).", "r²SCAN relaxation in VASP, 128 runs (164 atoms): 663 to 18,390 s each on 16 vCPUs (AMD EPYC, Intel Xeon).", "HSE06 single point in VASP, 4 runs (164 atoms): 1,049 to 1,639 s each on 16 vCPUs (AMD EPYC, Intel Xeon)."]}